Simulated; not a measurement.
{"material": "amorphous Si₇₉B₁₃Mg₈ oxynitride with 59% N", "nominal_atomic_percent": {"B": 5.34, "Mg": 3.29, "N": 34.74, "O": 24.14, "Si": 32.48}, "how_its_cells_were_made": "The learned potential PET-MAD-S 1.6 cooled 6 melts of about 100 atoms (starting temperature 4000 to 4200 K) at 110 to 120 K/ps, with its pressure corrected to DFT's, to 45% of their starting temperature, and then to 300 K in a few ps. VASP, in r²SCAN+rVV10 without spin, then relaxed each glass's atoms and volume at 0 K. Springs kept the hot anions from pairing. So fast a quench leaves more disorder than a real glass has, and the composition may really crystallise or unmix.", "caution": "Some of these results are doubtful; see the notes after them.", "cell": "Number 6 of 6. One cell's values scatter about the glass's.", "atoms_in_the_cell": {"B": 5, "Mg": 4, "N": 35, "O": 23, "Si": 32}, "structure": {"method": "A learned potential's quench, last relaxed in r²SCAN+rVV10 by our DFT code.", "cubic_cell_side_angstrom": 10.597, "positions_angstrom": {"B": [[10.11, 9.4, 4.16], [5.79, 2.22, 10.54], [5.15, 1.56, 6.59], [4.3, 3.2, 4.06], [5.09, 5.28, 8.91]], "Mg": [[5.11, 9.05, 7.12], [9.04, 7.44, 0.92], [1.0, 0.92, 4.24], [1.06, 8.74, 8.43]], "N": [[6.61, 1.62, 6.28], [5.63, 3.04, 3.85], [8.4, 6.76, 7.78], [10.52, 8.83, 0.79], [10.11, 3.85, 1.04], [2.2, 7.9, 9.81], [6.08, 1.66, 9.21], [0.44, 9.3, 5.06], [0.7, 2.54, 8.09], [4.47, 0.35, 6.64], [2.38, 7.6, 1.94], [6.37, 4.99, 8.92], [4.44, 2.86, 7.1], [1.65, 2.28, 0.27], [0.51, 7.28, 6.93], [3.9, 0.9, 1.67], [3.21, 1.28, 9.24], [9.27, 0.67, 7.31], [2.49, 7.19, 4.77], [10.39, 2.23, 5.4], [8.77, 5.43, 10.34], [7.06, 9.76, 7.9], [0.66, 0.13, 9.07], [4.58, 3.0, 10.45], [1.42, 10.44, 2.5], [9.34, 9.9, 3.13], [3.8, 5.6, 8.91], [3.05, 3.37, 4.59], [4.72, 7.28, 0.52], [5.95, 9.87, 0.04], [10.53, 4.58, 4.19], [7.33, 7.66, 9.84], [8.66, 6.04, 2.42], [6.32, 1.6, 1.16], [7.74, 1.74, 3.61]], "O": [[2.1, 4.5, 6.81], [4.79, 8.15, 8.84], [4.37, 5.37, 5.68], [9.04, 6.5, 5.18], [7.31, 3.87, 1.76], [4.29, 9.28, 2.36], [5.08, 7.91, 5.66], [1.17, 2.59, 2.87], [4.58, 6.75, 3.3], [1.63, 0.84, 6.29], [9.53, 8.95, 8.65], [0.46, 6.35, 0.64], [0.7, 4.98, 9.11], [7.8, 10.11, 5.2], [0.25, 7.11, 3.4], [10.03, 1.13, 1.38], [10.05, 4.67, 6.82], [3.11, 0.07, 4.37], [2.09, 5.17, 2.9], [6.57, 10.13, 2.73], [8.04, 3.81, 5.3], [2.52, 9.08, 6.65], [8.41, 0.36, 9.89]], "Si": [[7.02, 2.59, 4.95], [3.03, 10.41, 2.7], [5.75, 8.25, 10.21], [10.46, 5.08, 10.47], [4.49, 2.3, 8.77], [9.63, 0.0, 8.87], [3.55, 4.08, 6.24], [10.55, 10.18, 1.77], [8.06, 8.32, 8.4], [7.64, 5.98, 9.17], [7.83, 0.01, 3.62], [6.75, 2.55, 2.45], [5.52, 0.07, 1.54], [1.48, 3.94, 3.73], [0.83, 4.17, 7.74], [1.28, 7.81, 0.61], [9.67, 6.05, 3.73], [0.16, 1.47, 6.84], [9.69, 6.47, 6.68], [4.2, 6.84, 4.93], [6.84, 0.17, 9.45], [8.6, 4.74, 1.38], [1.82, 6.75, 3.27], [3.64, 7.1, 9.63], [9.67, 3.7, 5.36], [4.07, 7.64, 2.03], [2.98, 10.56, 6.02], [1.43, 8.1, 5.79], [1.52, 1.54, 9.27], [0.39, 2.44, 1.38], [3.32, 1.88, 0.35], [7.72, 0.29, 6.63]]}}, "density": {"method": "The volume that VASP's r²SCAN+rVV10 gave after the learned potential's quench.", "known_error": "It was 4% from the measured density (root mean square) in 45 oxide glasses and dense films.", "g_per_cm3": 2.66}, "thermal_conductivity": {"method": "Calculated by the harmonic theory of Allen and Feldman, in r²SCAN+rVV10 without spin, by our plane-wave PAW DFT code. That relaxed the cell's atoms again at its volume, to 0.003 eV/Å, and found its force constants by perturbation theory, at 500 eV and Γ. They were interpolated to 4×4×4 wavevectors, with the long-ranged forces of the Born charges. A mode's diffusivity sums its couplings to the others by the heat flux, and we gave that sum's delta function a Gaussian's standard deviation of 1.7 meV, which is four spacings of the lower half of the modes. The modes have Bose–Einstein statistics, and the structure is frozen at every temperature. Anharmonicity, the long free paths of sound waves, any electrons' heat and a film's interfaces are left out.", "known_error": "It usually reads low, and it failed its check on films. For about 55 bulk oxide glasses at room temperature, it gave a median 0.8 of the measured value, and 0.65 to 1.1 for eight in ten. About a quarter of those were measured as diffusivities, which we multiplied by our own heat capacities. For 19 oxide and nitride films the median was 0.8 too, but that range was 0.5 to 1.6, and it predicted the changes between one laboratory's films no better than assuming none. In–Zn and In–Ga–Zn oxides read 0.45 to 0.75, and no oxide of Hf or Zr could be checked. Other temperatures are nearly unchecked, and the cold values can be much lower still, as Si₃N₄'s was at 100 K.", "cautions": ["Some of these results are doubtful; see the notes after them."], "at_300_k_w_per_m_k": 1.06, "along_x_y_and_z_at_300_k_w_per_m_k": [1.11, 0.91, 1.16], "by_temperature_w_per_m_k": {"100 K": 0.438, "150 K": 0.67, "200 K": 0.841, "250 K": 0.967, "300 K": 1.06, "400 K": 1.19, "500 K": 1.27, "600 K": 1.32}, "notes_on_the_results": {"cautions": ["In this cell, halving or doubling the Gaussian changes the value at 100 K by 11%."]}}, "dielectric_response": {"method": "Perturbation theory in r²SCAN+rVV10 by our DFT code, on a shifted 2×2×2 mesh, with the ions' part from the harmonic modes at Γ. One soft mode can dominate that part in a cell.", "known_error": "These weren't themselves checked against measurements. In 356 oxide cells both constants were a median 2% above those of a method in VASP, whose static constant erred by about 25% against measured oxides. That one was 1.6 to 1.8 times too high for five of nine films with much La or Zr, and only 0.4 to 0.6 of the four highest measured constants, those of Nb₂O₅, SrTa₂O₆, LaLuO₃ and a bismuth borate.", "electronic_dielectric_constant": 3.2, "static_dielectric_constant": 6.74, "mean_born_charges_e": {"B": 1.78, "Mg": 2.06, "N": -2.18, "O": -1.92, "Si": 3.23}}, "notes_on_the_results": {"caution": ["In this cell, as last relaxed in r²SCAN+rVV10 by our DFT code, boron has only two neighbours within 2 Å at 3 of 5 sites. The learned potential's fast quench often leaves such atoms, which a real glass needn't have. In r²SCAN+rVV10, cells with them typically have a harmonic mode at 1,800 to 2,100 cm⁻¹, which cells without them lack."]}, "run_times": ["r²SCAN+rVV10 relaxation, perturbation theory with a field and Allen–Feldman sums in our DFT code (99 atoms): 360 s on 16 vCPUs (AMD EPYC)."]}